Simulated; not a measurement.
{"formula": "Ag7Au3Zn", "space_group": "P3m1", "property": "electric field gradients and quadrupole couplings", "method": {"name": "r²SCAN", "program": "dft", "known_error": "These runs use's own PAW data, which differ from the ground state's."}, "notes": ["The gradients are for atoms at rest. Vzz is the tensor's principal value of largest size. A coupling is the size of eQVzz/h, for the isotope's tabulated quadrupole moment Q (Stone, IAEA, INDC(NDS)-0833, 2021). A site's number counts its element's sites in the structure's order.", "Spin–orbit coupling is left out, which can move the gradients at and beside Au. In our tests it moved some heavy elements' by next to nothing, and Bi's in Bi₂Se₃ by over half."], "caution": "Some of these results are doubtful; see the notes after them.", "values": {"sites": {"Ag1": {"Vzz_1e21_V_per_m2": -0.92, "asymmetry": 0.0}, "Ag2": {"Vzz_1e21_V_per_m2": 4.81, "asymmetry": 0.41}, "Ag3": {"Vzz_1e21_V_per_m2": -4.05, "asymmetry": 0.59}, "Au": {"Vzz_1e21_V_per_m2": -12.3, "asymmetry": 0.83, "Vzz_axis": "at 60° to its shortest bond (to Zn)", "isotope": "197Au", "quadrupole_coupling_size_MHz": 162, "highest_NQR_line_MHz": 90.1}, "Zn": {"Vzz_1e21_V_per_m2": -0.63, "asymmetry": 0.0, "isotope": "67Zn", "quadrupole_coupling_size_MHz": 1.85, "highest_NQR_line_MHz": 0.554}}}, "structure": {"cell": {"a": 5.724, "c": 6.968}, "sites": [["Ag", "1a", 0, 0, 0], ["Ag", "3d", 0.4998, 0.5002, 0.0054], ["Ag", "3d", 0.8315, 0.1685, 0.3382], ["Au", "3d", 0.1676, 0.8324, 0.6667], ["Zn", "1b", "1/3", "2/3", 0.3522]], "relaxed_in": "r²SCAN", "starting_structure": "a calculated one from the Alexandria database"}, "ground_state": {"method": "r²SCAN", "program": "dft", "energy_above_hull_meV_per_atom": 87, "magnetic_order": "none"}, "notes_on_the_results": {"notes": ["By Löwdin's projections in the DFT code, Au's d orbitals hold 9.78 electrons, and dxy + dx²−y² − (dxz + dyz)/2 − dz² is +0.03, with z along the axis of Vzz. These counts move charge from anions to cations, so they compare only between sites with like neighbours, and to about 0.03 electron. A positive imbalance makes Vzz more positive, but uneven p orbitals, which aren't counted, often outweigh it.", "The gradient at Au is less sure than the known error says. Those of linear gold(I) were 11 to 38% too small, and those of square-planar gold(III) up to 1.9 mm/s off, most of all where the measured one is near zero.", "At Ag1, Ag2, Ag3 and Zn, a coarser mesh of k-points may change the gradient by up to a quarter, or by 0.04 × 10²¹ V/m² where it is small.", "Where the asymmetry is near 1, Vzz's sign and axis say little."]}, "run_times": {"this_property": ["r²SCAN single point with electric field gradients (11 atoms, 972 k-points): 53 s on 4 vCPUs (Intel Xeon).", "r²SCAN single point with electric field gradients on a coarser k-mesh as a check (11 atoms, 525 k-points): 37 s on 4 vCPUs (Intel Xeon).", "r²SCAN single point (11 atoms, 525 k-points): 47 s on 4 vCPUs (Intel Xeon).", "Together these used 9.1 vCPU-minutes."]}}